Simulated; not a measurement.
{"formula": "MnTa2Se5", "space_group": "Cmcm", "property": "relaxed structure and formation energy", "method": {"name": "r²SCAN+rVV10", "program": "dft", "known_error": "On layered crystals in our tests, it missed measured formation enthalpies by 0.08 eV per atom and volumes by 1.9% on average. Its competing phases and elements may have used any of our builds. Put on one zero, their energies agreed within 0.13 meV per atom in nine of ten, but about one magnetic run in fifty ended in another state."}, "notes": ["The values with spin–orbit coupling rest on a further run, with no atom moved and the spins started along c. All the others leave it out.", "The hull is built from a list of measured and predicted phases of these elements, in the same method. Most of those were relaxed by a learned potential and then loosely by DFT, which in a few left the potential's cell as it was.", "In our tests the cohesive energies of 22 transition metals missed by 0.4 eV per atom on average, and a compound carries its elements' errors in proportion.", "The states at the Fermi level are averaged over about 0.1 eV.", "A label such as Se1 counts that element's sites, in the structure's order.", "The formation energy is relative to antiferromagnetic δ-Mn (lower in r²SCAN+rVV10 than its usual form), bcc Ta and trigonal Se.", "Without a U, r²SCAN+rVV10 can turn an insulating sulfide or selenide with moments into a metal, as r²SCAN did GaV₄S₈ in our tests, though most such metals had no gap in HSE06 either.", "r²SCAN+rVV10 can give a metal moments that are too large, or that the real one lacks, and can choose the wrong order."], "values": {"formation_energy_eV_per_atom": -0.819, "energy_above_hull_meV_per_atom": 117, "cohesive_energy_eV_per_atom": 5.03, "band_gap_eV": 0.0, "states_at_fermi_level_per_eV_per_atom": 0.26, "unenhanced_sommerfeld_coefficient_mJ_per_K2_per_mol_of_atoms": 0.62, "density_g_per_cm3": 7.28, "volume_Å3_per_atom": 23.16, "magnetic_order": "ferrimagnetic", "kind_of_order_is_decided_in_this_method": true, "net_moment_μB_per_formula_unit": 3.15, "formation_energy_with_spin_orbit_eV_per_atom": -0.816, "band_gap_with_spin_orbit_eV": 0.0, "states_at_fermi_level_with_spin_orbit_per_eV_per_atom": 0.27, "dimensions_of_bonding": 2, "is_polar": false, "nearest_neighbours_Å": {"Mn–Se": 2.38, "Ta–Se": 2.55}, "neighbours": {"Mn": "4 Se (2 at 2.38 and 2 at 2.44 Å) and 4 Ta at 3.12 Å [MnSe₄ tetrahedron, angles 94 to 113°]", "Ta": "6 Se at 2.55 to 2.74 Å, 2 Mn at 3.12 Å and 2 Ta at 3.42 Å [TaSe₆ octahedron, angles 81 to 97°]", "Se1": "2 Mn at 2.44 Å (94° apart) and 2 Ta at 2.74 Å", "Se2": "1 Mn at 2.38 Å and 2 Ta at 2.61 Å", "Se3": "3 Ta (1 at 2.55 and 2 at 2.60 Å)"}, "shortest_distances_of_other_pairs_Å": {"Mn–Mn": 3.57}, "lowest_mixture_of_other_formulas": [{"formula": "TaSe2", "space_group": "P6_3/mmc", "share_of_atoms": 0.75, "formation_energy_eV_per_atom": -0.938, "structure_is_from": "the Materials Project"}, {"formula": "MnSe", "space_group": "P6_3/mmc", "share_of_atoms": 0.25, "formation_energy_eV_per_atom": -0.93, "structure_is_from": "the Materials Project"}], "energy_above_that_mixture_meV_per_atom": 117}, "structure": {"cell": {"a": 3.566, "b": 13.36, "c": 15.554}, "sites": [["Mn", "4c", 0, 0.1763, 0.25], ["Ta", "8f", 0, 0.2835, 0.5894], ["Se", "4c", 0, 0.8015, 0.25], ["Se", "8f", 0, 0.0784, 0.1219], ["Se", "8f", 0, 0.3549, 0.0629]], "relaxed_in": "r²SCAN+rVV10", "before_relaxation": {"source": "a guess, made by putting other elements into another crystal's structure, and relaxing or resizing it with learned potentials", "space_group": "Cmcm", "cell": {"a": 3.585, "b": 13.626, "c": 15.986}, "sites": [["Mn", "4c", 0, 0.1696, 0.25], ["Ta", "8f", 0, 0.2844, 0.6012], ["Se", "4c", 0, 0.7961, 0.25], ["Se", "8f", 0, 0.0791, 0.1212], ["Se", "8f", 0, 0.3463, 0.057]]}}, "notes_on_the_results": {"notes": ["DFT reaches this structure both by itself and after a learned potential has taken the relaxation's first steps. No distortion of lower symmetry was looked for, except any that an order of spins or orbitals brings, so the crystal may be unstable against one.", "Through its 4 Se, Mn shares edges with 4 Ta, and corners with 2 Mn (Mn–Se–Mn 94°). Through its 6 Se, Ta shares edges with 2 Mn and 4 Ta, and a corner with 1 Ta (Ta–Se–Ta 131°).", "The strongest bonds, judged by their lengths, form layers, and the shortest contact between those is Se–Se at 3.60 Å.", "Another structure of this formula, one built by analogy with a form of Ta₂NiSe₅, in space group Cmcm too, with much the same sites, lies 6 meV per atom above the crystal.", "It has no gap, as the valence and conduction bands overlap, by at least 0.42 eV.", "With spin–orbit coupling it has no gap, as the valence and conduction bands, of both spins together, overlap by at least 0.35 eV. Without it there is none, as they overlap by at least 0.39 eV. The two overlaps come from different k-points, so a change in them needn't all be the coupling's."]}, "run_times": {"relaxation_and_ground_state": ["The learned potential PET-OMat, first guess at the structure, which DFT may not use (16 atoms): 10 s on 4 vCPUs (Intel Xeon).", "r²SCAN+rVV10 single point, 2 runs (16 atoms, 40 k-points, spin-polarised): 26 to 30 s each on 4 vCPUs (Intel Xeon).", "r²SCAN+rVV10 single point, 9 runs (spin-polarised, light settings): from 14 s (16 atoms, 96 k-points) to 81 s (64 atoms, 24 k-points) on 16 vCPUs (AMD EPYC), summing to 4.9 min.", "r²SCAN+rVV10 relaxation, 9 runs (spin-polarised): from 17 s (16 atoms, 48 k-points, 4 steps) to 3.0 min (16 atoms, 225 k-points, 11 steps) on 16 vCPUs, summing to 13 min.", "r²SCAN+rVV10 single point with band energies, 3 runs (16 atoms, 320 k-points, spin-polarised): from 52 s (bands at 63 k-points) to 55 s (bands at 124 k-points) on 16 vCPUs (AMD EPYC), summing to 2.7 min.", "r²SCAN+rVV10 single point with density of states (16 atoms, 54 k-points, 432-point k-mesh for the density of states, spin-polarised): 34 s on 16 vCPUs (AMD EPYC).", "r²SCAN+rVV10+SOC single point with density of states (16 atoms, 54 k-points, 432-point k-mesh for the density of states): 1.9 min on 16 vCPUs (Intel Xeon).", "r²SCAN+rVV10+SOC single point with band energies (16 atoms, 54 k-points, bands at 20 k-points): 81 s on 16 vCPUs (Intel Xeon).", "Together these used 6.7 vCPU-hours."]}}